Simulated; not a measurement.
{"formula": "BaRhGa6", "space_group": "P4/mmm", "property": "Bader charges", "method": {"name": "r²SCAN, with Bader's analysis of the density", "program": "our DFT code", "known_error": "In our tests on over 100 crystals, our DFT code's and VASP's mean charges of an element differed by 0.01 e in the median, and by about 0.3 e at most, in perchlorates, where our DFT code's match a calculation with all the electrons."}, "notes": ["Sites are numbered by element in the order of the structure's list, and are given only where an element's atoms differ by 0.05 e or more.", "A Bader charge is not an oxidation state: in a salt it's usually smaller, and in an alloy it also counts how the atoms share the space.", "Our own script averages the atoms' charges, and gives any maximum of the density on a bond between two like atoms of a non-metal or metalloid to those atoms.", "Electrons between the atoms, as in an electride, count as an atom's unless the density has a maximum there."], "structure": {"cell": {"a": 4.397, "c": 8.224}, "sites": [["Ba", "1a", 0, 0, 0], ["Rh", "1b", 0, 0, 0.5], ["Ga", "2h", 0.5, 0.5, 0.1565], ["Ga", "4i", 0, 0.5, 0.3383]], "relaxed_in": "r²SCAN", "starting_structure": "a calculated one from the Alexandria database"}, "values": {"mean_charges_e": {"Ba": 1.16, "Rh": -1.01, "Ga": -0.03}, "charges_of_unlike_sites_e": {"Ga1": -0.43, "Ga2": 0.18}, "mean_basin_volumes_Å3": {"Ba": 25.2, "Rh": 20.8, "Ga": 18.8}}, "ground_state": {"method": "r²SCAN", "program": "our DFT code", "energy_above_hull_meV_per_atom": 33, "magnetic_order": "none"}, "run_times": {"this_property": ["Our DFT code, r²SCAN single point with Bader charges (8 atoms, 512 k-points): 21 s on 4 vCPUs (AMD EPYC)."]}}